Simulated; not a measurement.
{"formula": "C26H18I2N2Pd", "space_group": "P-1", "property": "effective masses", "method": {"name": "r²SCAN+rVV10 without spin–orbit coupling or phonons, as the bare bands' conductivity masses, averaged over each edge's carriers at 300 K", "program": "The DFT code and BoltzTraP2 26.3.1"}, "notes": ["A carrier's mass is the harmonic mean over directions.", "The distance to the next band is the least at one k-point, among the states within 0.1 eV of the edge.", "A density-of-states mass gives the effective density of states at 300 K, and can lie under the conductivity mass where a band isn't parabolic.", "Spin–orbit coupling on its heavy atoms can change the masses markedly.", "Coordinates of k are in the reciprocal axes of the conventional cell.", "The remaining notes are on the crystal's structure and ground state.", "With spin–orbit coupling a gap in r²SCAN+rVV10 is usually too narrow, so it needn't be nearer the real one than the gap without."], "caution": "Some of these results are doubtful; see the notes after them.", "structure": {"cell": {"a": 8.782, "b": 8.919, "c": 9.134, "alpha": 113.68, "beta": 116.22, "gamma": 95.32}, "sites": [["N", "2i", 0.0233, 0.0887, 0.2567], ["H", "2i", 0.0418, 0.325, 0.73], ["H", "2i", 0.2688, 0.854, 0.4248], ["H", "2i", 0.2903, 0.1408, 0.0292], ["H", "2i", 0.3321, 0.1671, 0.2804], ["H", "2i", 0.3573, 0.4916, 0.8823], ["H", "2i", 0.3684, 0.4506, 0.1341], ["H", "2i", 0.384, 0.615, 0.4339], ["H", "2i", 0.4389, 0.7873, -0.0171], ["H", "2i", 0.4476, 0.9243, 0.2817], ["Pd", "1a", 0, 0, 0], ["C", "2i", 0.0375, 0.2582, 0.5985], ["C", "2i", 0.1205, 0.8683, 0.562], ["C", "2i", 0.1244, 0.9517, 0.7353], ["C", "2i", 0.1797, 0.2054, 0.4152], ["C", "2i", 0.1897, 0.2972, 0.5909], ["C", "2i", 0.2774, 0.9161, 0.5589], ["C", "2i", 0.2872, 0.0772, 0.8985], ["C", "2i", 0.338, 0.2399, 0.4115], ["C", "2i", 0.3546, 0.423, 0.7522], ["C", "2i", 0.4323, 0.0377, 0.7195], ["C", "2i", 0.4365, 0.1178, 0.8904], ["C", "2i", 0.4955, 0.3601, 0.5709], ["C", "2i", 0.4955, 0.5454, 0.257], ["I", "2i", 0.0469, 0.7075, 0.9846]], "relaxed_in": "r²SCAN+rVV10", "starting_structure": "a measured one from the Crystallography Open Database"}, "values": {"electron_mass_mₑ": 4.1, "electron_masses_by_direction_mₑ": {"at 15° from [101]": 3.0, "at 7° from [10−1]": 4.5, "at 14° from the normal to the ac plane": 5.3}, "electron_density_of_states_mass_mₑ": 6.0, "effective_density_of_conduction_states_at_300_K_per_cm3": 3.7e+20, "conduction_bottom_at": "near k = (−0.21, 0.04, 0.14)", "distance_to_the_next_conduction_band_eV": 0.09, "hole_mass_mₑ": 9.2, "hole_masses_by_direction_mₑ": {"at 7° from b": 4.0, "at 20° from the normal to the bc plane": 18, "at 11° from [10−1]": 42}, "hole_density_of_states_mass_mₑ": 6.2, "effective_density_of_valence_states_at_300_K_per_cm3": 3.9e+20, "valence_top_at": "zone-boundary point k = (0.5, 0, 0)", "distance_to_the_next_valence_band_eV": 0.02}, "ground_state": {"method": "r²SCAN+rVV10", "program": "dft", "energy_above_hull_meV_per_atom": 184, "magnetic_order": "none"}, "notes_on_the_results": {"notes": ["HSE06 puts the conduction bottom at zone-boundary point k = (0, 0.5, 0), so the electrons' masses may differ from these.", "The remaining notes are on the crystal's structure and ground state.", "In our tests on crystals of molecules, so narrow a gap in r²SCAN+rVV10 was typically 25 to 40% narrower than HSE06's."], "on_the_method": {"known_error": "We have no test on crystals of molecules or on bands as narrow as its electrons' and holes', whose masses depend strongly on the functional, and whose real carriers often hop as small polarons."}}, "run_times": {"this_property": ["r²SCAN+rVV10 single point with band energies, 6 runs (49 atoms, 3×3×3 k-mesh): from 14 s (bands at 1 k-point) to 1.7 min (bands at 320 k-points) on 16 vCPUs (Intel Xeon), summing to 5.4 min.", "BoltzTraP2, band interpolation and Boltzmann transport (49 atoms, 7 bands, 572 irreducible k-points): 5 s on 4 vCPUs (AMD EPYC).", "Together these used 86 vCPU-minutes."]}}